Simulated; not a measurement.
{"formula": "CaBi2O4", "space_group": "C2/m", "property": "electric field gradients and quadrupole couplings", "method": {"name": "r²SCAN+rVV10", "program": "dft", "known_error": "In our tests on 74 crystals, 83 quadrupole couplings of various elements lay typically 10% from the measured ones, and within 25% four times in five, though small ones can be far off."}, "notes": ["The gradients are for atoms at rest. Vzz is the tensor's principal value of largest size. A coupling is the size of eQVzz/h, for the isotope's tabulated quadrupole moment Q (Stone, IAEA, INDC(NDS)-0833, 2021, and for Bi arXiv:2503.19488). A site's number counts its element's sites in the structure's order. The gradients are calculated with harder PAW data than usual, which can change the gradients at elements other than Bi by about a tenth.", "Spin–orbit coupling is left out, which can move the gradients at and beside Bi. In our tests it moved some heavy elements' by next to nothing, and Bi's in Bi₂Se₃ by over half.", "The remaining notes are on the crystal's structure and ground state.", "Without spin–orbit coupling, a wide gap in r²SCAN+rVV10 of an oxide of Bi is typically within about 10% of the measured edge of absorption."], "values": {"sites": {"Ca": {"Vzz_1e21_V_per_m2": 4.83, "asymmetry": 0.74, "isotope": "43Ca", "quadrupole_coupling_size_MHz": 4.76, "highest_NQR_line_MHz": 0.96}, "Bi": {"Vzz_1e21_V_per_m2": -55.0, "asymmetry": 0.31, "Vzz_axis": "at 28° to its shortest bond (to O)", "isotope": "209Bi", "quadrupole_coupling_size_MHz": 562, "highest_NQR_line_MHz": 92.9}, "O1": {"Vzz_1e21_V_per_m2": -6.63, "asymmetry": 0.57, "isotope": "17O", "quadrupole_coupling_size_MHz": 4.1, "highest_NQR_line_MHz": 1.17}, "O2": {"Vzz_1e21_V_per_m2": 6.39, "asymmetry": 0.11, "isotope": "17O", "quadrupole_coupling_size_MHz": 3.95, "highest_NQR_line_MHz": 1.18}}}, "structure": {"cell": {"a": 11.121, "b": 3.51, "c": 6.598, "beta": 113.29}, "sites": [["Ca", "2a", 0, 0, 0], ["Bi", "4i", 0.2093, 0, 0.726], ["O", "4i", 0.1849, 0, 0.3251], ["O", "4i", 0.3677, 0, 0.0448]], "relaxed_in": "r²SCAN+rVV10", "starting_structure": "a calculated one from the Materials Project"}, "ground_state": {"method": "r²SCAN+rVV10", "program": "dft", "energy_above_hull_meV_per_atom": 24, "magnetic_order": "none"}, "notes_on_the_results": {"notes": ["By Löwdin's projections, Bi's p orbital along the axis of Vzz holds 0.71 electrons, and the two across it 0.54 each on average. These counts move charge from anions to cations, so they compare only between sites with like neighbours, and to about 0.03 electron. In our tests an imbalance of under 0.2 electron followed the gradient poorly.", "The remaining notes are on the crystal's structure and ground state.", "The crystal's relaxation began in space group C2/m with 14 atoms in the primitive cell, and ended within 0.03 Å of a smaller cell in that group.", "The crystal lies 24 meV per atom above another structure of this formula, one from the Materials Project in space group C2/c."]}, "run_times": {"this_property": ["r²SCAN+rVV10 single point with electric field gradients (7 atoms, 384 k-points, 800 eV cutoff): 18 s on 4 vCPUs (AMD EPYC).", "r²SCAN+rVV10 single point (7 atoms, 384 k-points): 10 s on 4 vCPUs (AMD EPYC).", "Together these used 1.9 vCPU-minutes."]}}